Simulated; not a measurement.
{"formula": "Gd3Sb5O12", "space_group": "I-43m", "property": "Mössbauer parameters", "of": {"nucleus": "121Sb"}, "method": {"name": "r²SCAN", "program": "dft", "known_error": "In our tests its isomer shifts missed 16 measured ones by 0.5 mm/s on average, and its quadrupole couplings missed 83 measured ones of various elements, three of them Sb's, by 10% in the median."}, "notes": ["The parameters are for atoms at rest. Velocities are for the γ ray of 37.13 keV. The coupling is eQVzz, for the ground level's tabulated quadrupole moment Q of −543 mb (Stone, IAEA, INDC(NDS)-0833, 2021). A site's number counts its element's sites in the structure's order.", "The hyperfine field rests on the calculated magnetic order, leaves out its orbital and dipolar parts, and isn't given as a value. At Sb in Pd₂MnSb it was 15% too large (Phys. Rev. C 13, OSTI 7362589).", "The isomer shift is against InSb, from the density at the nucleus by a straight line that is fitted to the measured shifts of 16 sites. In our tests that line put InSb itself at +0.47 mm/s, and not at zero. How well it ranks similar crystals hasn't been tested.", "Spin–orbit coupling is left out, which can move the gradients at and beside Gd and Sb. In our tests it moved some heavy elements' by next to nothing, and Bi's in Bi₂Se₃ by over half.", "The gradients are those of the magnetic state, whose order, uneven filling of the orbitals or slight distortion can give a site a gradient or an asymmetry that the structure's symmetry forbids.", "The remaining notes are on the crystal's structure and ground state.", "The gap in r²SCAN is typically 20 to 30% too narrow, by our tests.", "r²SCAN can choose the wrong magnetic order, or give one to a crystal that really has none."], "caution": "The crystal's structure or ground state is in some doubt; see the notes after the results.", "structure": {"cell": {"a": 10.886}, "sites": [["Gd", "12d", 0.25, 0.5, 0], ["Sb", "8c", 0.244, 0.244, 0.244], ["Sb", "12e", 0.2817, 0, 0], ["O", "24g", 0.0991, 0.0991, 0.3947], ["O", "24g", 0.1389, 0.1389, 0.6628]], "relaxed_in": "r²SCAN", "starting_structure": "a measured one from the Crystallography Open Database"}, "values": {"sites": {"Sb1": {"isomer_shift_mm_per_s": -3.46, "quadrupole_coupling_mm_per_s": 14.39, "Vzz_1e21_V_per_m2": -32.8, "asymmetry": 0, "Vzz_axis": "along ⟨111⟩", "contact_hyperfine_field_T": null}, "Sb2": {"isomer_shift_mm_per_s": -2.46, "quadrupole_coupling_mm_per_s": 16.98, "Vzz_1e21_V_per_m2": -38.7, "asymmetry": 0.56, "Vzz_axis": "along ⟨100⟩", "contact_hyperfine_field_T": null}}, "mean_isomer_shift_mm_per_s": -2.86}, "ground_state": {"method": "r²SCAN", "program": "dft", "energy_above_hull_meV_per_atom": 0, "magnetic_order": "ferrimagnetic", "kind_of_order_is_decided_in_this_method": false}, "notes_on_the_results": {"notes": ["At Sb1 the calculation gives a contact hyperfine field of −0.5 T, counted as positive along the crystal's net spin moment.", "At Sb2 the calculation gives a contact hyperfine field of −0.4 to +0.1 T, counted as positive along the crystal's net spin moment.", "By Löwdin's projections, Sb1's valence shell holds 1.65 s and 1.95 p electrons, of which the p orbital along the axis of Vzz holds 0.88 electrons, and the two across it 0.54 each on average; Sb2's valence shell holds 1.64 s and 2.00 p electrons, of which the p orbital along the axis of Vzz holds 0.91 electrons, and the two across it 0.54 each on average. These counts move charge from anions to cations, so they compare only between sites with like neighbours, and to about 0.03 electron. In our tests such counts followed large changes of a gradient, but not always those of about 10%. In a few test crystals an s electron was worth about −19 mm/s of shift, and a p electron +1.", "The remaining notes are on the crystal's structure and ground state.", "The magnetic order is undecided, since the lowest states are too close to rank with confidence."]}, "run_times": {"this_property": ["r²SCAN single point with electric field gradients (40 atoms, 4×4×4 k-mesh, spin-polarised): 2.1 min on 16 vCPUs (AMD EPYC).", "r²SCAN single point (40 atoms, 4×4×4 k-mesh, spin-polarised): 2.8 min on 16 vCPUs (AMD EPYC).", "Together these used 79 vCPU-minutes."]}}